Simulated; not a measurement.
{"what": "The passage of one Kr atom from the gas through monolayer h-BN with a six-atom hole (one ring) whose 6 rim atoms each carry one H.", "series": ["Gases through monolayer h-BN with a six-atom hole (one ring) whose 6 rim atoms each carry one H (the gas changes)", "Kr through openings in monolayer h-BN (the opening changes)", "Kr through sheets with a six-atom hole (one ring) whose 6 rim atoms each carry one H (the sheet changes)"], "method": "Plane-wave PAW DFT in VASP 6.6.1, with Gaussian smearing of 0.01 eV, and a correction of the energy for the cell's dipole. Structures, and every value that names no other method, are from r²SCAN+rVV10 on Γ alone, at its own lattice constant. Structures, paths and vibrations are on quicker settings (450 eV, coarser grids and softer datasets), and the values under energies are single points at 500 eV. At each minimum and top the next lower total moment was tried too. So was the next higher, if the free guest and the empty sheet have that much, if moments were opposed, or if the gap for turning a spin was under 1.2 eV. Where a low-lying state had two or more unpaired electrons on separate atoms, one start with those opposed was tried as well. The values of HSE06+D3(BJ), rev-vdW-DF2, RPBE+D3(0) are single points at those structures, from r²SCAN+rVV10's lowest spin state and any of another total within 0.4 eV, and not their own minima or saddles. D3 is added by the library dftd3, with no three-body term. The periodic cell is neutral, with one guest, and the sheet free-standing, with no substrate or field. Spin is collinear, with no spin–orbit coupling. Energies are static, with no zero-point or thermal terms, except where they say so.", "search": "The learned potential PET-MAD-S 1.6 proposed the structures. It relaxed the gas from 36 random places and turns within the sheet, each at a fixed height and within 3.1 Å of the defect's middle, and from ten above it. From 4 of the lowest of those in which the gas and the sheet stayed whole, it pulled the gas out to both sides, which gave 4 whole ways through. r²SCAN+rVV10 followed the lowest from end to end, by our own optimiser: each image was relaxed across the path, with a spring to its proposed place, and the saddles of any highest humps were then converged with no spring. A saddle's order was tested only in the gas's own vibrations. Minima were relaxed in r²SCAN+rVV10 with every atom free and the cell fixed. No way was tried on which the gas comes out in pieces or changes atoms with the sheet, and reactions weren't searched for, so a lower route or minimum may exist.", "lab_check": "This kind missed four of its five marks against measurements, in r²SCAN+rVV10, one of them only for want of two rates. The barriers out of bilayer silica's cage for Ar, Kr and Xe are 1% under, 11% over and 22% over those that we infer from release temperatures on Ru (Zhong et al., Adv. Funct. Mater. 29, 1806583), so their rise from Ar to Xe is 57% too steep. Ten wells on graphene are 19% deeper in all than values scaled from graphite's, and neon's twice as deep. Three wells' heights are within 4%. Of twelve measured limits on rates through perfect sheets, ten are met, and for two we have no rate. We found no measured barrier for a known vacancy, boundary or hole, so those are unchecked.", "known_errors": "The search can miss a lower path or minimum. Eight random cases were searched again, harder and from another seed: seven gave the same within 2 meV, and one a top 16% higher. In cells 1.8 times as large, three cases on graphene and h-BN had tops and wells within 7%. The other functionals are at the main one's lattice constant, so part of their spread is strain. In graphene and h-BN, RPBE gains about 0.8 eV for each Å by which the sheet's bonds lengthen in all, which can be most of a low barrier, and rev-vdW-DF2 a third of that. On the chalcogenides that turns the relaxations' noise into up to 0.01 eV, or all of helium's well. ", "definitions": "Energies count from the free, relaxed gas and the empty sheet, unless they say otherwise. The path runs from above the sheet to below it. A height is that of the gas's centre of mass over the sheet's middle plane, as that lies about the opening. A well is a minimum in which the gas is whole, and none of its atoms lies within 1.2 times their covalent radii's sum of one of the sheet's. A minimum that fails that test counts as bonded, but for a noble gas's. The energy that is simply called the well's is that of the lowest before the path's first hump, or where the faces are alike, of any deeper one after its last, whose mirror image would come first. One within the opening is any between the first and last humps, and can lie outside the sheet. The contacts are the shortest, and the tightest for the atoms' covalent radii, and needn't be whole shells. An element's widening is the mean move, away from the gas and within the sheet's plane, of its atom that is nearest to the gas and any up to 0.3 Å further.", "empty_sheet": {"cell": "B33N33H6", "lattice_constant_A": 2.498, "faces_are_alike": true, "widest_straight_channel_radius_to_the_nuclei_A": 1.72, "buckling_A": 0.01, "cell_moment_muB": 0, "gap_between_the_cells_levels_at_Γ_eV": {"r²SCAN+rVV10": 4.93, "HSE06+D3(BJ)": 5.62}, "about": "It was relaxed from the lowest form that an earlier search, in our DFT code, had found from starts near the plain cut. One whose atoms have hopped to other sites could be lower.", "largest_move_as_the_opening_relaxed_A": 0.17}, "free_gas": {"moment_muB": 0}, "energies": {"top_over_the_free_gas_eV": {"r²SCAN+rVV10": 2.12, "HSE06+D3(BJ)": 2.24, "rev-vdW-DF2": 1.97, "RPBE+D3(0)": 1.87}, "well_over_the_free_gas_eV": {"r²SCAN+rVV10": -0.136, "HSE06+D3(BJ)": -0.136, "rev-vdW-DF2": -0.121, "RPBE+D3(0)": -0.119}, "top_over_the_well_eV": {"r²SCAN+rVV10": 2.26, "HSE06+D3(BJ)": 2.37, "rev-vdW-DF2": 2.09, "RPBE+D3(0)": 1.99}}, "agreement": {"top_over_the_free_gas": "The 4 functionals span 0.37 eV (17% of r²SCAN+rVV10's value), and agree on the sign.", "well_over_the_free_gas": "The 4 functionals span 0.017 eV (13% of r²SCAN+rVV10's value), and agree on the sign.", "note": "At the top the sheet's bonds are 0.58 Å longer in all than when it is empty. By a fit across our cases, that alone lowers RPBE+D3(0)'s value by about 0.5 eV, as the sheet isn't at its own lattice constant, so the spread here isn't that of the fully relaxed methods."}, "the_gas's_vibrations_per_cm": {"about": "Harmonic, with the sheet held still, and negative where imaginary. Those under about 100 are within the noise.", "at_the_top": [144, 148], "along_the_path": -49}, "what_zero_point_energy_would_add_to_the_top_eV": 0.018, "rates": {"about": "Passages a second through one opening, from the gas at 1 bar, by harmonic transition-state theory with no tunnelling: the prefactor times exp(−top/kT). The prefactor has the ideal gas's free energy, and its vibrations and zero-point energy, free and at the top, with the sheet held still and soft or imaginary modes taken as at least 50 cm⁻¹. It counts one saddle, however many alike there are, and assumes that the opening is empty, so it's rough, by a factor of ten or more. A method whose rate would exceed that at which the gas arrives at the channel is left out.", "at_25_C": {"the_gas's_entropy_J_per_mol_K": 164, "log10_of_arrivals_per_s": 8.2, "log10_of_the_prefactor_per_s": 5.6, "log10_of_the_rate_per_s": {"r²SCAN+rVV10": -30.2, "HSE06+D3(BJ)": -32.3, "rev-vdW-DF2": -27.7, "RPBE+D3(0)": -26.0}, "spread_in_decades": 6.3}, "at_400_C": {"the_gas's_entropy_J_per_mol_K": 181, "log10_of_arrivals_per_s": 8.0, "log10_of_the_prefactor_per_s": 5.8, "log10_of_the_rate_per_s": {"r²SCAN+rVV10": -10.1, "HSE06+D3(BJ)": -11.0, "rev-vdW-DF2": -9.0, "RPBE+D3(0)": -8.2}, "spread_in_decades": 2.8}}, "well_before_the_top": {"height_A": 2.7, "from_the_axis_A": 0.09, "closest_contacts_A": ["Kr to H 3.30", "Kr to H 3.31", "Kr to H 3.31", "Kr to H 3.33", "Kr to H 3.34", "Kr to H 3.35"], "bader_charge_e": 0.0, "largest_move_of_a_sheet_atom_A": 0.21, "cell_moment_muB": 0, "gap_between_the_cells_levels_at_Γ_eV": {"r²SCAN+rVV10": 4.97, "HSE06+D3(BJ)": 5.67}}, "top_of_the_path": {"height_A": -0.18, "from_the_axis_A": 0.04, "closest_contacts_A": ["Kr to H 2.24", "Kr to H 2.24", "Kr to H 2.37", "Kr to H 2.51", "Kr to H 2.51", "Kr to B 3.12"], "bader_charge_e": 0.02, "widening_A": {"H": 0.23, "B": 0.12}, "largest_move_of_a_sheet_atom_A": 1.59, "cell_moment_muB": 0, "gap_between_the_cells_levels_at_Γ_eV": {"r²SCAN+rVV10": 4.92, "HSE06+D3(BJ)": 5.61}, "energy_of_deforming_the_sheet_alone_eV": 1.23}, "path": {"about": "In r²SCAN+rVV10 on the quicker settings, with the smearing's entropy. Here energies count from the first image, in which the gas is already near the sheet, at about -0.12 eV from the free gas. The images include the saddles that were climbed. The others are only roughly relaxed, on springs, and can lie a few per cent over those. Of two humps that mirror each other only one was climbed.", "images_height_A": [3.01, 2.48, 1.98, 1.49, 1.01, 0.56, 0.13, -0.18, -0.72, -1.07, -1.5, -2.0, -2.49, -3.01], "images_eV": [0.0, 0.0, 0.12, 0.47, 1.03, 1.65, 2.1, 2.19, 1.9, 1.29, 0.47, 0.11, 0.0, 0.0], "saddles": [{"height_A": -0.18, "eV": 2.19}]}, "structures": {"about": "Cartesian positions in Å, from r²SCAN+rVV10, of the guest and then of 24 of the sheet's atoms about its way.", "cell": [[14.99, 0.0, 0.0], [-7.495, 12.982, 0.0], [0.0, 0.0, 14.0]], "empty": ["B -1.25 3.61 0.00", "N 0.00 2.95 0.00", "B 2.50 -2.89 0.00", "N 2.55 -1.47 0.00", "B 2.53 1.46 0.01", "N 3.75 0.73 0.00", "B 1.25 3.61 0.00", "N 2.51 2.88 0.00", "B 3.75 -0.72 0.00", "N -3.75 0.73 0.00", "B -2.50 -2.89 0.00", "N -1.24 -3.61 0.00", "B -3.75 -0.72 0.00", "N -2.55 -1.47 -0.01", "B -2.53 1.46 0.00", "N -2.51 2.88 0.00", "B 0.00 -2.92 0.00", "N 1.24 -3.61 0.00", "H 0.00 -1.72 0.00", "H -1.68 -0.97 -0.01", "H -1.49 0.86 0.00", "H 0.00 1.94 0.00", "H 1.49 0.86 0.01", "H 1.68 -0.97 0.01"], "well_before_the_top": ["Kr -0.09 0.01 2.66", "B -1.25 3.61 -0.01", "N 0.00 2.94 -0.01", "B 2.50 -2.89 0.00", "N 2.55 -1.47 0.01", "B 2.53 1.46 -0.03", "N 3.75 0.73 0.01", "B 1.25 3.61 0.01", "N 2.51 2.88 0.00", "B 3.75 -0.72 0.01", "N -3.75 0.73 -0.06", "B -2.50 -2.89 -0.05", "N -1.24 -3.61 -0.05", "B -3.75 -0.72 -0.06", "N -2.55 -1.47 -0.08", "B -2.53 1.46 -0.11", "N -2.51 2.88 -0.04", "B 0.00 -2.92 -0.09", "N 1.25 -3.61 -0.03", "H 0.00 -1.73 -0.18", "H -1.68 -0.97 -0.11", "H -1.50 0.87 -0.21", "H 0.00 1.94 -0.03", "H 1.49 0.86 -0.10", "H 1.68 -0.97 -0.01"], "top_of_the_path": ["Kr 0.03 0.02 -0.23", "B -1.26 3.62 0.12", "N -0.03 2.99 0.52", "B 2.50 -2.90 0.12", "N 2.58 -1.53 0.52", "B 2.61 1.51 0.99", "N 3.78 0.72 0.67", "B 1.25 3.64 0.52", "N 2.52 2.91 0.67", "B 3.77 -0.74 0.52", "N -3.78 0.75 -0.58", "B -2.52 -2.92 -0.67", "N -1.24 -3.65 -0.58", "B -3.79 -0.72 -0.67", "N -2.63 -1.52 -0.97", "B -2.62 1.58 -0.76", "N -2.50 2.88 -0.16", "B 0.06 -3.05 -0.76", "N 1.25 -3.60 -0.16", "H 0.17 -2.14 -1.51", "H -1.80 -1.04 -1.28", "H -1.76 1.21 -1.51", "H -0.06 2.02 0.76", "H 1.71 0.99 1.57", "H 1.72 -1.06 0.76"]}, "run_times": ["r²SCAN+rVV10 relaxations of the perfect sheet's unit in VASP, at eight lattice constants (2 atoms): 412 s on 8 vCPUs (AMD EPYC).", "r²SCAN+rVV10 relaxation in VASP, with any trials of other spin states, 7 runs (72 to 73 atoms): 176 to 1,160 s each on 16 vCPUs (AMD EPYC, Intel Xeon).", "a search for resting places and paths, by the learned potential PET-MAD-S 1.6 (73 atoms): 947 s on 8 vCPUs (AMD EPYC).", "r²SCAN+rVV10 relaxation of one image across its path, in VASP, 14 runs (73 atoms): 166 to 389 s each on 16 vCPUs (AMD EPYC).", "r²SCAN+rVV10 search for a saddle in VASP, with the guest's vibrations and any trials of other spin states there (73 atoms): 421 s on 16 vCPUs (AMD EPYC).", "single points in VASP, with any trials of other spin states, by r²SCAN+rVV10, rev-vdW-DF2, RPBE+D3(0), 3 runs (72 to 73 atoms): 350 to 557 s each on 16 vCPUs (AMD EPYC).", "single points in VASP, with any trials of other spin states, by r²SCAN+rVV10, HSE06+D3(BJ), 3 runs (72 to 73 atoms): 269 to 351 s each on 32 vCPUs (AMD EPYC).", "single points in VASP, with any trials of other spin states, by r²SCAN+rVV10 (72 atoms): 183 s on 16 vCPUs (AMD EPYC).", "single points in VASP, with any trials of other spin states, by r²SCAN+rVV10, rev-vdW-DF2, RPBE+D3(0) (1 atoms): 174 s on 8 vCPUs (AMD EPYC).", "single points in VASP, with any trials of other spin states, by r²SCAN+rVV10, HSE06+D3(BJ) (1 atoms): 83 s on 8 vCPUs (AMD EPYC).", "single points in VASP, with any trials of other spin states, by r²SCAN+rVV10 (1 atoms): 73 s on 8 vCPUs (AMD EPYC)."]}